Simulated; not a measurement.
{"formula": "Cr2USe6", "space_group": "C2/m", "property": "one free layer's structure and bands, and the energy to peel it off the crystal", "method": {"name": "r²SCAN+rVV10", "program": "dft", "known_error": "Layers with moments or a Hubbard U are all but untested against measurement, and in our tests of r²SCAN+rVV10 on others its exfoliation energies lay within the wide scatter of measurements for three crystals and 35% under the one measurement for a fourth, and of gapless layers only graphene has been compared, whose work function it put 0.3 eV too low."}, "notes": ["The layer's values leave out spin–orbit coupling.", "The free layer keeps the order of spins that it has within the crystal, and no other was tried.", "r²SCAN can give a metal moments that the real one lacks, so the layer's may be false, and so may the bands that it has with them.", "With f moments and little or no gap, the free layer can settle with other f orbitals filled than the crystal has, which isn't checked directly, and which probably made an exfoliation energy about 75% too large in one test.", "The shortest contact between the crystal's layers is Se–Se.", "The layer was relaxed with about 14 Å of vacuum between its images, keeping its symmetry, and wasn't tested for distortions or unstable vibrations. Its cell is converged to about 0.3% by its stress, with any steps made between relaxations in fixed cells.", "The space group and the ground state are the bulk crystal's, as are the sizes of the errors in the later notes, though their warnings about the method hold for the layer too.", "The remaining notes are on the crystal's structure and ground state.", "A partly filled 5f shell has several states in r²SCAN, and a calculation can end in one that is up to 0.1 eV per atom above the lowest, with another gap and another ranking of the magnetic orders.", "The ground state's moments on uranium are the spins alone, without the orbital moments that spin–orbit coupling brings. The real moments on uranium, and their order, may be quite different, or they may vanish.", "r²SCAN puts the filled 5f levels of uranium too high and the empty ones too low, which can close a gap, and then makes its magnetic order unreliable.", "Without a U, r²SCAN+rVV10 can turn an insulating sulfide or selenide with moments into a metal, as r²SCAN did GaV₄S₈ in our tests, though most such metals had no gap in HSE06 either.", "r²SCAN+rVV10 can give a metal moments that are too large, or that the real one lacks, and can choose the wrong order."], "caution": "The crystal's structure or ground state is in some doubt; see the notes after the results.", "structure": {"free_layer": {"layer_group_in_its_standard_setting": "c2/m11", "cell": {"a": 3.788, "b": 9.463, "gamma": 101.55}, "columns": ["element", "x", "y", "height_Å", "moment_within_its_sphere_μB"], "atoms": [["Cr", 0.6713, 0.3425, -0.029, 2.79], ["Cr", 0.3287, 0.6575, 0.029, 2.79], ["U", 0.0, 0.0, 0.0, 0.94], ["Se", 0.5613, 0.1226, -1.625, -0.09], ["Se", 0.8801, 0.7603, -1.481, -0.15], ["Se", 0.2213, 0.4426, -1.391, -0.22], ["Se", 0.7787, 0.5574, 1.391, -0.22], ["Se", 0.1199, 0.2397, 1.481, -0.15], ["Se", 0.4387, 0.8774, 1.625, -0.09]], "relaxed_in": "r²SCAN+rVV10"}, "bulk_crystal": {"cell": {"a": 13.747, "b": 3.801, "c": 8.516, "beta": 105.7}, "sites": [["Cr", "4i", 0.3316, 0, 0.6635], ["U", "2a", 0, 0, 0], ["Se", "4i", 0.1985, 0, 0.1489], ["Se", "4i", 0.1506, 0, 0.52], ["Se", "4i", 0.5251, 0, 0.7815]], "relaxed_in": "r²SCAN+rVV10", "starting_structure": "a calculated one from the Alexandria database"}}, "values": {"exfoliation_energy_meV_per_Å2": 20.6, "exfoliation_energy_meV_per_atom": 82, "layer_band_gap_eV": 0.0, "layer_states_at_fermi_level_per_eV_per_atom": 0.17, "layer_gap_of_one_spin_eV": 1.03, "layer_work_function_eV": 6.03, "layer_magnetic_order": "ferromagnetic", "layer_net_moment_μB_per_formula_unit": 6.0, "layer_thickness_between_outermost_nuclei_Å": 3.25, "layer_strain_when_freed_percent": {"least": -1.2, "greatest": -0.3}, "layer_spacing_in_the_crystal_Å": 6.0, "shortest_contact_between_layers_Å": 3.68}, "ground_state": {"method": "r²SCAN+rVV10", "program": "dft", "energy_above_hull_meV_per_atom": 96, "magnetic_order": "ferromagnetic", "kind_of_order_is_decided_in_this_method": false}, "notes_on_the_results": {"notes": ["The layer is a half-metal, whose Fermi level lies in the gap of one spin.", "The remaining notes are on the crystal's structure and ground state.", "The crystal's relaxation moved far from the starting structure.", "The magnetic order is undecided, since the lowest states are too close to rank with confidence."]}, "run_times": {"this_property": ["r²SCAN+rVV10 single point, 10 runs (9 atoms, spin-polarised): from 28 s (90 k-points, cell with vacuum) to 3.4 min (990 k-points) on 16 vCPUs, summing to 22 min.", "r²SCAN+rVV10 relaxation in a fixed cell, 5 runs (9 atoms, 90 k-points, spin-polarised, cell with vacuum): from 46 s (4 steps) to 64 s (5 steps) on 16 vCPUs (Intel Xeon), summing to 4.7 min.", "r²SCAN+rVV10 single point with band energies, 3 runs (9 atoms, 90 k-points, spin-polarised, cell with vacuum): from 41 s (bands at 20 k-points) to 77 s (bands at 40 k-points) on 16 vCPUs (Intel Xeon), summing to 3.0 min.", "Together these used 7.8 vCPU-hours."]}}